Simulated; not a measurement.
{"formula": "LaIrC", "space_group": "P4_2/mmc", "property": "optical response and colour of a metal", "method": {"name": "r²SCAN", "program": "dft", "known_error": "In our tests on 21 metals, its reflectance near 633 nm missed the measured one by 4 percentage points in the median, but by 19 to 28 in copper, TiN and AuAl₂, and in an earlier test by 38 in VN."}, "notes": ["The spectrum is that of independent particles, without local fields or spin–orbit coupling. The free electrons' damping isn't calculated, but taken as 0.1 eV. The transitions between bands are smeared by 0.1 eV, and their lifetimes, which would smooth peaks and dips, are left out.", "A reflectance is a flat surface's at normal incidence, and the colour is that of its mirror reflection in daylight. They and ε are means over polarisations. The film is free-standing and has that mean ε, and the sunlight is AM1.5G. The sphere is far smaller than the wavelength, and a value for a range is a mean over photon energy.", "r²SCAN misplaces the f levels of La, so the transitions from or to them are unreliable.", "The lowest plasmon is taken as the first energy at which ε₁ rises through zero with an ε₂ under 2, or under 5 if that zero is sharp. The strongest peak of energy loss can lie far higher. Over 8 eV ε₁ often grazes zero, so the plasmon can be many eV wide, and another zero could have counted. Its energy hasn't been tested against measurement."], "structure": {"cell": {"a": 3.855, "c": 7.719}, "sites": [["La", "2e", 0, 0, 0.25], ["Ir", "2b", 0.5, 0.5, 0], ["C", "2c", 0, 0.5, 0]], "relaxed_in": "r²SCAN", "starting_structure": "a calculated one, made by putting other elements into a structure from the Materials Project or the Crystallography Open Database and relaxing it with the learned potential PET-OMat"}, "values": {"unscreened_plasma_energy_of_free_electrons_eV": 5.01, "least_unscreened_plasma_energy_over_polarisations_eV": 2.98, "polarisation_of_plasmon_and_onset": "across c", "lowest_plasmon_eV": 13.37, "interband_onset_eV": null, "reflectance_percent": {"450 nm": 38, "550 nm": 47, "633 nm": 54, "650 nm": 53}, "permittivity_at_633_nm": {"ε1": -0.79, "ε2": 13}, "interband_ε2": {"0.5 eV": 10, "0.75 eV": 15, "1 eV": 23, "1.25 eV": 14, "1.5 eV": 14, "2 eV": 12, "3 eV": 9.9, "5 eV": 6.1}, "plasmonic_quality_−ε1/ε2_at_633_nm": 0.06, "colour_CIELAB": {"L*": 75, "a*": 3, "b*": 11, "C*": 12}, "sunlight_absorbed_by_an_opaque_piece_percent": 47, "daylight_through_a_10_nm_film_percent": 38, "width_of_hyperbolic_range_eV": 0.0, "absorption_of_a_small_sphere_in_water_um2_per_um3": {"400 to 700 nm": 21, "700 to 1350 nm": 6.1}, "mean_interband_ε2_from_800_to_2500_nm": 16}, "ground_state": {"method": "r²SCAN", "program": "dft", "energy_above_hull_meV_per_atom": 0, "magnetic_order": "none"}, "notes_on_the_results": {"notes": ["The DFT code found the electrons' ground state again for the spectrum, with its own PAW datasets, at the structure that an earlier build had relaxed. The spectrum's ε₁ includes, at each photon energy, the part from the empty bands above those that are summed, and from the atoms' cores where their datasets allow that.", "The free electrons' plasma energy is 5.01 eV (5.8 across c and 3.0 along c). The plasmon is given for light polarised across c, where the crystal conducts best. That polarisation's ε₁ first rises through zero at 2.55 eV, but with an ε₂ of 7.8 that is too damped to count as a plasmon. The lowest zero that is sharp, or has little loss, is the plasmon at 13.37 eV.", "Up to 8 eV, the mean ε₂ of the transitions between bands has a local peak of 23 at 1.0 eV. For light polarised across c, the ε₂ of the transitions between bands is already over 1 at 0.3 eV, the lowest energy that is looked at, so no onset is given. A clear window, in which it stays under 1 just above the plasmon, is looked for only where the plasmon lies under 5 eV.", "At 633 nm, by axis, ε is −7.2 + 13i across c and 12 + 11i along c. Depending on the polarisation, it reflects 60% across c and 40% along c, a contrast of 21 points by the unrounded values.", "The absorption of a small sphere of it in water has no strong, clear peak between 0.5 and 5 eV, but rises to 64 μm² per μm³ by 5 eV. The sphere's plasmon needs ε₁ near −3.5 and a small ε₂.", "From 0.71 eV to 2.55 eV, ε₁ is negative for one polarisation and positive for another, and that is the widest of several such stretches. But to count as hyperbolic it has to be larger in size than ε₂ in both, and no such range is 0.05 eV wide. Within that stretch it comes nearest at 1.20 eV, where ε is −19 + 21i across c and 9.6 + 8.9i along c.", "ε₁ only grazes zero at the plasmon of 13.37 eV, so a small change in ε₁ would remove that crossing. At energies just above the plasmon it stays under 0.02, and it turns negative again at 13.44 eV. Its widest positive stretch after that is from 14.18 eV to 21.70 eV."]}, "run_times": {"this_property": ["r²SCAN single point with independent-particle optics (6 atoms, 512 k-points, 70 empty bands, k·p interpolation between the k-points): 15 s on 16 vCPUs (Intel Xeon)."]}}